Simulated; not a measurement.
{"formula": "Ho5Ga3", "space_group": "P6_3/mcm", "property": "electric field gradients and quadrupole couplings", "method": {"name": "r²SCAN", "program": "our DFT code", "known_error": "These runs use our DFT code's usual PAW data, as the ground state did."}, "notes": ["The gradients are for atoms at rest. Vzz is the tensor's principal value of largest size. A coupling is the size of eQVzz/h, for the isotope's tabulated quadrupole moment Q (Stone, IAEA, INDC(NDS)-0833, 2021). A site's number counts its element's sites in the structure's order.", "The gradients are those of the magnetic state, whose order, uneven filling of the orbitals or slight distortion can give a site a gradient or an asymmetry that the structure's symmetry forbids. Where it makes a site's atoms differ, the largest is given. An NQR line leaves out the hyperfine field of that order, which would split it.", "In our tests on five metals of lanthanides with 4f in the core, each relaxed in both codes, our DFT code's and VASP's gradients at atoms other than the lanthanide and Pt differed by up to a quarter, and small ones and their asymmetries by more.", "Any hyperfine field from the 4f moments of Ho is left out.", "The remaining notes are on the crystal's structure and ground state.", "A real form can lie above another if it is made at high pressure or temperature. DFT can also misrank two forms, as r²SCAN puts rutile above anatase, and hcp Co above bcc.", "Ho is calculated as trivalent, with its 4f electrons held in the core, so their moment and levels are left out. Its PAW file is pslibrary's, regenerated with an added f projector that was set by agreement with VASP."], "caution": "The crystal's structure or ground state is in some doubt; see the notes after the results.", "structure": {"cell": {"a": 8.529, "c": 6.503}, "sites": [["Ho", "4d", "1/3", "2/3", 0], ["Ho", "6g", 0.2539, 0, 0.25], ["Ga", "6g", 0.6064, 0, 0.25]], "relaxed_in": "r²SCAN", "starting_structure": "a calculated one from the Materials Project"}, "values": {"sites": {"Ho1": {"Vzz_1e21_V_per_m2": null}, "Ho2": {"Vzz_1e21_V_per_m2": null}, "Ga": {"Vzz_1e21_V_per_m2": 6.77, "asymmetry": 0.18, "Vzz_axis": "along c", "isotope": "69Ga", "quadrupole_coupling_size_MHz": 28.0, "highest_NQR_line_MHz": 14.1}}}, "ground_state": {"method": "r²SCAN", "program": "our DFT code", "energy_above_hull_meV_per_atom": null, "magnetic_order_without_4f_moments": "ferromagnetic", "kind_of_order_is_decided_in_this_method": false}, "notes_on_the_results": {"notes": ["In 10²¹ V/m², Vzz comes out as −6.91 (asymmetry 0.00) at Ho1 and −16.1 (asymmetry 0.26) at Ho2. That isn't given as a value, since the 4f electrons are frozen as a round shell, which leaves out their own gradient.", "By Löwdin's projections in our DFT code, Ga's p orbital along the axis of Vzz holds 0.82 electrons, and the two across it 0.95 each on average. These counts move charge from anions to cations, so they compare only between sites with like neighbours, and to about 0.03 electron. In our tests an imbalance of under 0.2 electron followed the gradient poorly.", "The remaining notes are on the crystal's structure and ground state.", "Another structure of this formula, one from the Materials Project in space group P4/ncc, lies 23 meV per atom below the crystal.", "The magnetic order is undecided, since a rougher run with opposed spins, which are slight within the atomic spheres, ended near or below parallel spins and wasn't followed up. DFT often gives a metal weak moments, outside its 4f shells, that the real one lacks, so this one's may not be real. In the real crystal, ordered 4f spins can induce such weak moments, and set their order.", "We don't give the energy above the hull, which is in doubt."]}, "run_times": {"this_property": ["Our DFT code, r²SCAN single point with electric field gradients (16 atoms, 640 k-points, spin-polarised): 2.7 min on 16 vCPUs (Intel Xeon).", "Our DFT code, r²SCAN single point with electric field gradients on a coarser k-mesh as a check (16 atoms, 288 k-points, spin-polarised): 4.9 min on 4 vCPUs (Intel Xeon).", "Our DFT code, r²SCAN single point (16 atoms, 288 k-points, spin-polarised): 59 s on 16 vCPUs (AMD EPYC).", "Together these used 79 vCPU-minutes."]}}